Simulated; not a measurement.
{"formula": "Cs2NaCo(CN)6", "space_group": "P2_1/c", "property": "effective masses", "method": {"name": "r²SCAN without spin–orbit coupling or phonons, as the bare bands' conductivity masses, averaged over each edge's carriers at 300 K", "program": "The DFT code and BoltzTraP2 26.3.1"}, "notes": ["A carrier's mass is the harmonic mean over directions.", "The distance to the next band is the least at one k-point, among the states within 0.1 eV of the edge.", "A density-of-states mass gives the effective density of states at 300 K, and can lie under the conductivity mass where a band isn't parabolic.", "Coordinates of k are in the reciprocal axes of the conventional cell.", "The remaining notes are on the crystal's structure and ground state.", "The gap in r²SCAN is typically 20 to 30% too narrow, by our tests.", "r²SCAN puts the magnetic metals Cr, Fe and Co too low in energy beside many of their compounds, so this crystal's energy above the hull may be too high."], "caution": "Some of these results are doubtful; see the notes after them.", "structure": {"cell": {"a": 7.474, "b": 7.702, "c": 13.078, "beta": 124.71}, "sites": [["Cs", "4e", 0.2366, 0.0492, 0.75], ["Na", "2a", 0, 0, 0], ["Co", "2d", 0.5, 0, 0.5], ["C", "4e", 0.2778, 0.1418, 0.479], ["C", "4e", 0.3338, 0.6976, 0.9757], ["C", "4e", 0.3737, 0.0084, 0.3288], ["N", "4e", 0.1388, 0.2295, 0.465], ["N", "4e", 0.2299, 0.6796, 0.4593], ["N", "4e", 0.2956, 0.0158, 0.2225]], "relaxed_in": "r²SCAN", "starting_structure": "a calculated one from the Materials Project"}, "values": {"electron_mass_mₑ": 33, "electron_masses_by_direction_mₑ": {"at 16° from a": 30, "along b": 30, "at 16° from the normal to the ab plane": 39}, "electron_density_of_states_mass_mₑ": 20, "effective_density_of_conduction_states_at_300_K_per_cm3": 2.2e+21, "conduction_bottom_at": "zone-boundary point k = (0.5, 0.5, −0.5)", "distance_to_the_next_conduction_band_eV": 0.0, "hole_mass_mₑ": 17, "hole_masses_by_direction_mₑ": {"at 13° from a": 16, "along b": 16, "at 13° from the normal to the ab plane": 19}, "hole_density_of_states_mass_mₑ": 17, "effective_density_of_valence_states_at_300_K_per_cm3": 1.8e+21, "valence_top_at": "zone-boundary point k = (0.5, 0.5, −0.5)", "distance_to_the_next_valence_band_eV": 0.0}, "ground_state": {"method": "r²SCAN", "program": "dft", "energy_above_hull_meV_per_atom": 27, "magnetic_order": "none"}, "notes_on_the_results": {"notes": ["Two bands meet at the conduction bottom.", "Two bands meet at the valence top.", "A check of the slopes at some points suggests that the interpolation makes the electrons about 12% too heavy."], "on_the_method": {"known_error": "We have no test on bands as narrow as its electrons' and holes', whose masses depend strongly on the functional, and whose real carriers often hop as small polarons."}}, "run_times": {"this_property": ["r²SCAN single point with band energies, 5 runs (32 atoms, 18 k-points): from 15 s (bands at 33 k-points) to 48 s (bands at 320 k-points) on 16 vCPUs (AMD EPYC), summing to 2.8 min.", "BoltzTraP2, band interpolation and Boltzmann transport (32 atoms, 10 bands, 247 irreducible k-points): 3 s on 4 vCPUs (Intel Xeon).", "Together these used 44 vCPU-minutes."]}}